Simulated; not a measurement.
{"formula": "ThC2", "space_group": "C2/c", "property": "relaxed structure and ground state", "method": {"name": "rVV10", "program": "VASP 6.6.1", "in_general": "The crystal is relaxed with density functional theory in VASP, a plane-wave PAW code, using rVV10, a nonlocal van der Waals functional, with spin. DFT starts from a learned potential's guess (PET-MAD or PET-OMat) where that lies near the starting structure, and from the starting structure too where the guess goes far. A few collinear magnetic orders are tried wherever a moment survives, and the relaxation keeps the starting symmetry unless such an order lowers it. All this is at 0 K, for perfectly ordered crystals, without zero-point energy, spin–orbit coupling or a Hubbard U. VASP gives the energies, forces and stresses, and our own optimiser moves the atoms and the cell, with the stress corrected for the finite cutoff."}, "notes": ["Thorium has no stable isotope, so this crystal is radioactive."], "values": {"volume_Å3_per_atom": 16.09, "density_g_per_cm3": 8.81, "formation_energy_eV_per_atom": -0.304, "band_gap_eV": 0.0, "magnetic_order": "none"}, "structure": {"cell": {"a": 6.813, "b": 4.282, "c": 6.806, "beta": 103.43}, "sites": [["Th", "4e", 0, 0.212, 0.25], ["C", "8f", 0.1992, 0.366, 0.9468]], "relaxed_in": "rVV10", "starting_structure": "a calculated one from the Materials Project", "before_relaxation": {"space_group": "C2/c", "cell": {"a": 6.728, "b": 4.269, "c": 6.728, "beta": 103.74}, "sites": [["Th", "4e", 0, 0.2111, 0.25], ["C", "8f", 0.1994, 0.3677, 0.9469]]}}, "notes_on_the_results": {"notes": ["Relaxed ThC₂: space group C2/c, 6 atoms in the primitive cell, 16.09 Å³ per atom, 8.81 g/cm³", "Neighbours: Th has 10 C at 2.46 to 2.99 Å and 2 Th at 3.86 Å. C has 1 C at 1.33 Å and 5 Th at 2.46 to 2.99 Å.", "Formation energy: −0.304 eV per atom, from fcc Th (space group Fm-3m) and graphite (space group P6_3/mmc).", "Magnetism: no moments. No lower state came from starting with parallel spins.", "Band gap (rVV10): none, so it is a metal. The density of states at the Fermi level, averaged over about 0.1 eV, is 0.39 per eV per atom."]}, "run_times": {"this_calculation": ["VASP, rVV10 single point, 4 runs (6 atoms): from 29 s (63 k-points, spin-polarised, light settings) to 62 s (500 k-points) on 16 vCPUs, summing to 3.0 min.", "The learned potential PET-OMat, finite-difference Hessian to precondition DFT's relaxation, 2 runs (6 atoms): 8 to 9 s each on 4 vCPUs (Intel Xeon).", "VASP, rVV10 relaxation, 2 runs (6 atoms): 3.8 min (240 k-points, 5 steps) and 4.8 min (500 k-points, 4 steps) on 16 vCPUs (AMD EPYC).", "VASP, rVV10 single point with band energies (6 atoms, 500 k-points, bands at 356 k-points): 2.1 min on 16 vCPUs (AMD EPYC).", "Together these used 3.7 vCPU-hours."]}}